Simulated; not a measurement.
{"formula": "ScFeGe", "space_group": "I4/mmm", "property": "magnetic ground state among collinear orders", "method": {"name": "r²SCAN", "program": "dft", "known_error": "On metals of V to Ni other than oxides and halides in our tests, it told rightly whether a magnet has a net moment or is an antiferromagnet in 82 of 96, made strong magnets' net moments 14% too large on average, and gave moments to 13 of 22 that have no magnetic order. Its competing phases and elements may have used any of our builds. Put on one zero, their energies agreed within 0.13 meV per atom in nine of ten, but about one magnetic run in fifty ended in another state."}, "notes": ["The moments are spins alone, and a site's is that within a sphere whose radius is about 0.4 of its atom's shortest bond.", "r²SCAN puts the magnetic metals Cr, Fe and Co too low in energy beside many of their compounds, so one that has been made can seem unstable, most of all where that element is among its competing phases.", "Plain r²SCAN's moments in the antiferromagnetic metals that we tested were about right where the measured ones are large, but 1 to 2 μB too high where those are about 2 μB or less. Plain r²SCAN also gives moments, small or large, to many metals that have no magnetic order."], "caution": "Some of these results are doubtful; see the notes after them.", "values": {"magnetic_order": "antiferromagnetic", "kind_of_order_is_decided_in_this_method": false, "net_moment_μB_per_formula_unit": 0.0, "site_moments_μB": {"Fe": [2.81, -2.81], "Ge": [0.03, -0.03]}, "list_of_orders": [{"order": "parallel spins", "energy_meV_per_magnetic_atom": 0}, {"order": "the ground state's order (spins opposed in none of the Fe–Fe pairs at 2.68 Å and all at 6.90 Å)", "energy_meV_per_magnetic_atom": 1.9}, {"order": "spins opposed in 1/4 of the Fe–Fe pairs at 2.68 Å and all at 6.90 Å", "energy_meV_per_magnetic_atom": 120}, {"order": "spins opposed in half of the Fe–Fe pairs at 2.68 Å and half at 6.90 Å", "energy_meV_per_magnetic_atom": 161}, {"order": "spins opposed in all of the Fe–Fe pairs at 2.68 Å and all at 6.90 Å", "energy_meV_per_magnetic_atom": 259}]}, "structure": {"cell": {"a": 3.776, "c": 13.909}, "sites": [["Sc", "4e", 0, 0, 0.1698], ["Fe", "4c", 0, 0.5, 0], ["Ge", "4e", 0, 0, 0.3753]], "relaxed_in": "r²SCAN", "starting_structure": "a calculated one from the Open Quantum Materials Database"}, "ground_state": {"method": "r²SCAN", "program": "dft", "energy_above_hull_meV_per_atom": 45}, "notes_on_the_results": {"notes": ["By their coarse meshes of k-points, the list's energies can be several meV off.", "Another structure of this formula, one built by analogy with a form of ScNiGe, in space group Pnma, lies 32 meV per atom below the crystal.", "Another structure of this formula, one from the Materials Project in space group P-62m, lies 22 meV per atom below the crystal.", "The magnetic order is undecided, since the lowest states are too close to rank with confidence. One of them has a net moment of 2.5 μB per formula unit, and the values are for another. Spins are parallel out to 5.97 Å, and opposed in all of the Fe–Fe pairs at 6.95 Å and in all at 7.45 Å. The spins form alternating (001) layers, 7.0 Å apart.", "This is the lowest state found from 15 collinear starts. The list's distances and energies, per Fe, are from rougher runs with fewer k-points, on the structure relaxed from parallel spins. With the two compared states relaxed and with the full k-points, this state lies 2.6 meV per Fe below parallel spins. The list leaves out further states, from +172 up."]}}